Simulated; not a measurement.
{"formula": "SrMgCuGe2", "space_group": "I-4m2", "property": "electric field gradients and quadrupole couplings", "method": {"name": "r²SCAN", "program": "dft", "known_error": "In our tests on 74 crystals, 83 quadrupole couplings of various elements lay typically 10% from the measured ones, and within 25% four times in five, though small ones can be far off."}, "notes": ["The gradients are for atoms at rest. Vzz is the tensor's principal value of largest size. A coupling is the size of eQVzz/h, for the isotope's tabulated quadrupole moment Q (Stone, IAEA, INDC(NDS)-0833, 2021)."], "caution": "Some of these results are doubtful; see the notes after them.", "values": {"sites": {"Sr": {"Vzz_1e21_V_per_m2": 2.0, "asymmetry": 0.0, "isotope": "87Sr", "quadrupole_coupling_size_MHz": 14.7, "highest_NQR_line_MHz": 2.46}, "Mg": {"Vzz_1e21_V_per_m2": -0.77, "asymmetry": 0.0, "isotope": "25Mg", "quadrupole_coupling_size_MHz": 3.72, "highest_NQR_line_MHz": 1.12}, "Cu": {"Vzz_1e21_V_per_m2": -0.91, "asymmetry": 0.0, "Vzz_axis": "along c", "isotope": "63Cu", "quadrupole_coupling_size_MHz": 4.83, "highest_NQR_line_MHz": 2.41}, "Ge": {"Vzz_1e21_V_per_m2": -7.98, "asymmetry": 0.74, "isotope": "73Ge", "quadrupole_coupling_size_MHz": 37.8, "highest_NQR_line_MHz": 6.01}}}, "structure": {"cell": {"a": 4.323, "c": 11.019}, "sites": [["Sr", "2a", 0, 0, 0], ["Mg", "2c", 0, 0.5, 0.25], ["Cu", "2d", 0, 0.5, 0.75], ["Ge", "4e", 0, 0, 0.3854]], "relaxed_in": "r²SCAN", "starting_structure": "a calculated one from the Open Quantum Materials Database"}, "ground_state": {"method": "r²SCAN", "program": "dft", "energy_above_hull_meV_per_atom": 34, "magnetic_order": "none"}, "notes_on_the_results": {"notes": ["By Löwdin's projections, Cu's d orbitals hold 9.75 electrons, and dxy + dx²−y² − (dxz + dyz)/2 − dz² is +0.02, with z along the axis of Vzz. These counts move charge from anions to cations, so they compare only between sites with like neighbours, and to about 0.03 electron. A positive imbalance makes Vzz more positive, but uneven p orbitals, which aren't counted, often outweigh it.", "At Sr, Mg and Ge, a coarser mesh of k-points may change the gradient by up to a quarter, or by 0.04 × 10²¹ V/m² where it is small."]}, "run_times": {"this_property": ["r²SCAN single point with electric field gradients, 2 runs (5 atoms): 29 s (1,944 k-points) and 53 s (4,000 k-points) on 4 vCPUs (AMD EPYC).", "r²SCAN single point (5 atoms, 864 k-points): 24 s on 4 vCPUs (AMD EPYC).", "Together these used 7.1 vCPU-minutes."]}}